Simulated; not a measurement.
{"formula": "CsMnPuS3", "space_group": "Cmcm", "property": "orbital make-up of the electronic states", "method": {"name": "r²SCAN+rVV10, with Löwdin's projections of the states", "program": "our DFT code", "known_error": "In our tests on 61 crystals, our DFT code and VASP agreed within 0.05 eV on a centre and 1 point on a share nine times in ten, but another choice of orbitals often changes a share by 10 to 60% of itself, and typically moves a centre by 0.1 eV, or by 0.3 for an early metal's d and 0.7 for a metal's p."}, "notes": ["Our DFT code projects the states on free atoms' orbitals, made orthogonal by Löwdin's method, and our own script averages over energy, so counts and shares are approximate.", "A shell's centre is the mean energy of the middle 80% of its filled states, over all its element's atoms, and its marks are the means around their 10% and 90% points. Its count includes its share of the bonds, so a formally empty shell has one too.", "Energies are from the valence-band top, and states are counted down to −12 eV, or −17 for Cs 5p, Pu 6d and S 3p. A shell may have gaps between its marks, so its centre is a mean and needn't be a level. Weight in a distant band can pull a mark far out, and the centre too.", "In reality the 5f states of Pu are much changed by spin–orbit coupling and by correlation, which are left out, so their figures are only a rough guide.", "The shares of the highest filled and the lowest empty state are means over any states that are degenerate with them. Those within 0.3 eV can differ, since a flatter band nearby can outweigh that state.", "The rest of the states lies in shells that aren't named, such as most elements' outer s, or in no orbital, as between the atoms. Most metals' empty p shells aren't projected on, so their neighbours' counts and shares take in part of that weight.", "The empty d shell of Cs isn't projected on, so the other atoms' shares take in part of that weight.", "The d shell of Pu is wide enough to take in part of the neighbours' states, so its weight in the filled states can be too high.", "These states are calculated without spin–orbit coupling, which would split Cs 5p.", "The remaining notes are on the crystal's structure and ground state.", "A partly filled 5f shell has several states in r²SCAN, and a calculation can end in one that is up to 0.1 eV per atom above the lowest, with another gap and another ranking of the magnetic orders.", "r²SCAN puts the filled 5f levels of plutonium too high and the empty ones too low, so the real gap may be much wider than r²SCAN's.", "The ground state's two gaps alone don't show whether spin–orbit coupling has inverted the bands.", "With spin–orbit coupling a gap in r²SCAN+rVV10 is usually too narrow, unless the bands are inverted, so it needn't be nearer the real one than the gap without.", "r²SCAN+rVV10 can choose the wrong magnetic order, or give one to a crystal that really has none."], "caution": "The crystal's structure or ground state is in some doubt; see the notes after the results.", "values": {"filled_shells": {"Cs 5p": {"electrons_per_atom": 6.0, "centre_eV": -8.76, "lower_mark_eV": -9.1, "upper_mark_eV": -8.5}, "Mn 3d": {"electrons_per_atom": 5.3, "centre_eV": -3.15, "lower_mark_eV": -4.5, "upper_mark_eV": -1.2}, "Pu 6d": {"electrons_per_atom": 2.2, "centre_eV": null, "lower_mark_eV": null, "upper_mark_eV": -2.1}, "Pu 5f": {"electrons_per_atom": 5.3, "centre_eV": -0.76, "lower_mark_eV": -2.2, "upper_mark_eV": -0.2}, "S 3p": {"electrons_per_atom": 4.8, "centre_eV": -3.04, "lower_mark_eV": -4.6, "upper_mark_eV": -1.4}}, "shares_within_0.3_eV_of_the_valence_band_top_percent": {"Pu 5f": 91, "S 3p": 6, "Mn 3d": 2, "Pu 6d": 1, "the rest": 1}, "shares_within_0.3_eV_of_the_conduction_band_bottom_percent": {"Pu 5f": 81, "Mn 3d": 8, "Pu 6d": 6, "S 3p": 3, "the rest": 2}, "shares_of_the_highest_filled_state_percent": {"Pu 5f": 64, "S 3p": 29, "Mn 3d": 5, "the rest": 2}, "shares_of_the_lowest_empty_state_percent": {"Mn 3d": 44, "Pu 6d": 40, "S 3p": 6, "Pu 5f": 5, "the rest": 4}}, "structure": {"cell": {"a": 4.14, "b": 15.112, "c": 10.758}, "sites": [["Cs", "4c", 0, 0.2619, 0.25], ["Mn", "4c", 0, 0.5388, 0.25], ["Pu", "4a", 0, 0, 0], ["S", "4c", 0, 0.9508, 0.25], ["S", "8f", 0, 0.3834, 0.5595]], "relaxed_in": "r²SCAN+rVV10", "starting_structure": "a calculated one from the Alexandria database"}, "ground_state": {"method": "r²SCAN+rVV10", "program": "our DFT code", "energy_above_hull_meV_per_atom": 11, "magnetic_order": "ferrimagnetic"}, "notes_on_the_results": {"notes": ["Part of Pu 6d lies far down, among the s bands, which pull its lower mark down to −12.9 eV, and can pull its centre too, which comes out at −5.23 eV, so neither is given as a value.", "The highest energy at which Cs 5p holds most of the states is −8.44 eV, and the next band begins 2.90 eV above that.", "The remaining notes are on the crystal's structure and ground state.", "The ground state's moments on plutonium are the spins alone, without the orbital moments that spin–orbit coupling brings. The real moments on plutonium, and their order, may be quite different, or they may vanish."]}, "run_times": {"this_property": ["Our DFT code, r²SCAN+rVV10 single point with density of states (12 atoms, 192 k-points, 1,176-point k-mesh for the density of states, spin-polarised): 2.3 min on 16 vCPUs (Intel Xeon)."]}}